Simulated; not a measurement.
{"formula": "Cs2MgGe3Se8", "space_group": "P2_12_12_1", "property": "relaxed structure and ground state", "method": {"name": "HSEsol", "program": "dft", "in_general": "The crystal is relaxed with density functional theory in a plane-wave PAW code, using HSEsol, a hybrid of PBEsol with a quarter of exact exchange at short range, with spin. DFT starts from a learned potential's guess (PET-MAD or PET-OMat) where that lies near the starting structure, and from the starting structure too where the guess goes far. A few collinear magnetic orders are tried wherever a moment survives, and the relaxation keeps the starting symmetry unless such an order lowers it. All this is at 0 K, for perfectly ordered crystals, without zero-point energy, spin–orbit coupling, a Hubbard U or long-range dispersion forces. Here r²SCAN relaxes each crystal first and searches its magnetic orders. HSEsol then relaxes it again on a coarser k-mesh, and its energy is corrected to the usual mesh by the change that r²SCAN shows between the two. In HSE06, where we tested it, that leaves an error of about 2 meV per atom in an insulator, and up to 20 in a metal. Where both functionals give a crystal no moments and a gap of over 0.15 eV, and r²SCAN shows that the coarser mesh displaces its structure, that is corrected in the same way."}, "values": {"volume_Å3_per_atom": 31.46, "density_g_per_cm3": 4.3, "formation_energy_eV_per_atom": -0.819, "magnetic_order": "none"}, "structure": {"cell": {"a": 7.665, "b": 13.011, "c": 17.662}, "sites": [["Cs", "4a", 0.2268, 0.1992, 0.3494], ["Cs", "4a", 0.2433, 0.1273, 0.9448], ["Mg", "4a", 0.0193, -0.0003, 0.6513], ["Ge", "4a", 0.0166, 0.5274, 0.3471], ["Ge", "4a", 0.2332, 0.5519, 0.6794], ["Ge", "4a", 0.2395, 0.5536, 0.0186], ["Se", "4a", 0, 0.4103, 0.4521], ["Se", "4a", 0.0032, 0.9157, 0.2609], ["Se", "4a", 0.0082, 0.1223, 0.7647], ["Se", "4a", 0.0148, 0.1151, 0.5328], ["Se", "4a", 0.2164, 0.3764, 0.6415], ["Se", "4a", 0.2288, 0.1306, 0.1507], ["Se", "4a", 0.233, 0.3777, 0.0551], ["Se", "4a", 0.2358, 0.3731, 0.8449]], "relaxed_in": "HSEsol", "starting_structure": "a measured one from the Crystallography Open Database", "before_relaxation": {"space_group": "P2_12_12_1", "cell": {"a": 7.663, "b": 12.724, "c": 17.772}, "sites": [["Cs", "4a", 0.2306, 0.1874, 0.3483], ["Cs", "4a", 0.2442, 0.1261, 0.9462], ["Mg", "4a", 0.0193, 0.001, 0.6524], ["Ge", "4a", 0.0168, 0.5255, 0.3467], ["Ge", "4a", 0.235, 0.5501, 0.6776], ["Ge", "4a", 0.2399, 0.56, 0.017], ["Se", "4a", 0, 0.4027, 0.4497], ["Se", "4a", 0.0038, 0.9127, 0.2622], ["Se", "4a", 0.0089, 0.1212, 0.7677], ["Se", "4a", 0.0154, 0.1207, 0.5353], ["Se", "4a", 0.221, 0.3694, 0.6402], ["Se", "4a", 0.2285, 0.1313, 0.1501], ["Se", "4a", 0.2341, 0.3796, 0.053], ["Se", "4a", 0.2365, 0.3719, 0.8435]]}}, "measured": ["Measured at an unlisted temperature: a = 7.663 Å, b = 12.724 Å and c = 17.772 Å (Morris et al., Chemistry of Materials, 2013; COD 4001805). The relaxed volume is 1.6% larger. In the measured cell, the relaxed fractional coordinates put every atom within 0.16 Å of its measured place. One Cs atom's nearest Cs in the measured crystal lies at 4.36 Å, and in the relaxed one those two lie 4.58 Å apart. Either the calculation or the measurement may be at fault, since published coordinates are often much less sure than the cell."], "notes_on_the_results": {"notes": ["Relaxed Cs₂MgGe₃Se₈: space group P2_12_12_1, 56 atoms in the primitive cell, 31.46 Å³ per atom, 4.30 g/cm³", "Neighbours: Cs1 has 10 Se at 3.62 to 4.36 Å [1 more Se at 4.88 Å]. Cs2 has 9 Se at 3.64 to 3.98 Å. Mg has 4 Se (2 at 2.56, 1 at 2.57 and 1 at 2.58 Å) [MgSe₄ tetrahedron, angles 99 to 116°]. Ge1, Ge2 and Ge3 have 4 Se at 2.29 to 2.40 Å [GeSe₄ tetrahedron, angles 97 to 117°]. Se1 and Se2 have 2 Ge at 2.36 to 2.40 Å (101 to 102° apart) and 3 Cs (2 at 3.72 to 3.85 and 1 at 4.33 to 4.36 Å). Se3 and Se6 have 1 Ge at 2.29 to 2.31 Å, 1 Mg at 2.56 to 2.57 Å and 2 Cs at 3.62 to 3.76 Å. Se4 has 1 Ge at 2.29 Å, 1 Mg at 2.58 Å and 3 Cs (1 at 3.79, 1 at 3.88 and 1 at 3.98 Å). Se5 has 2 Ge at 2.38 Å (83° apart) and 2 Cs at 3.88 and 4.04 Å. Se7 has 2 Ge at 2.38 and 2.39 Å (83° apart) and 3 Cs (1 at 3.75, 1 at 3.80 and 1 at 3.91 Å). Se8 has 1 Ge at 2.30 Å, 1 Mg at 2.56 Å and 1 Cs at 3.65 Å. The shortest Ge–Ge distance is 3.16 Å and Mg–Ge 3.63 Å.", "Formation energy: −0.819 eV per atom, from bcc Cs (space group Im-3m), hcp Mg (space group P6_3/mmc), Ge (space group Fd-3m) and trigonal Se (space group P3_121).", "Magnetism: no moments.", "r²SCAN had relaxed the crystal to 32.74 Å³ per atom.", "Band gap (HSEsol): no result, since the search for the band edges couldn't be completed."]}, "run_times": {"this_calculation": ["The learned potential PET-MAD, first guess at the structure, which DFT may not use (56 atoms): 18 s on 4 vCPUs (AMD EPYC).", "r²SCAN single point, 4 runs (56 atoms): from 46 s (6 k-points, spin-polarised) to 3.0 min (45 k-points) on 16 vCPUs, summing to 7.2 min.", "r²SCAN single point, 2 runs (56 atoms, 2 k-points): 21 to 25 s each on 4 vCPUs (AMD EPYC).", "r²SCAN relaxation, 3 runs (56 atoms): from 29 s (2 k-points, 5 steps) to 3.7 min (45 k-points, 7 steps) on 16 vCPUs, summing to 5.0 min.", "HSEsol relaxation (56 atoms, 2 k-points, 5 steps): 40 min on 32 vCPUs (Intel Xeon).", "HSEsol single point (56 atoms, 2 k-points): 12 min on 32 vCPUs (Intel Xeon).", "r²SCAN single point with band energies, 2 runs (56 atoms, 8 k-points): 68 s (bands at 13 k-points) and 99 s (bands at 28 k-points) on 16 vCPUs (AMD EPYC).", "HSEsol single point with band energies, unfinished (56 atoms, 4 k-points, bands at 2 k-points): 10 h on 32 vCPUs (AMD EPYC).", "Together these used 352 vCPU-hours."]}}